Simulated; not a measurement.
{"formula": "Ba2MgFe2B2P4O18", "space_group": "P-1", "property": "electric field gradients and quadrupole couplings", "method": {"name": "r²SCAN+U (U = 2.5 eV on Fe)", "program": "dft", "known_error": "In our tests on 74 crystals, none a known magnet or with a U, 83 quadrupole couplings lay typically 10% from the measured ones, but small ones can be far off, and in four salts with nearly degenerate d orbitals Fe's Mössbauer splittings were mostly 1.6 to 3 times too large."}, "notes": ["The gradients are for atoms at rest. Vzz is the tensor's principal value of largest size. A coupling is the size of eQVzz/h, for the isotope's tabulated quadrupole moment Q (Stone, IAEA, INDC(NDS)-0833, 2021). A site's number counts its element's sites in the structure's order.", "The gradients are those of the magnetic state, whose order, uneven filling of the orbitals or slight distortion can give a site a gradient or an asymmetry that the structure's symmetry forbids. Where it makes a site's atoms differ, the largest is given. An NQR line leaves out the hyperfine field of that order, which would split it.", "The remaining notes are on the crystal's structure and ground state.", "In our tests on oxides, the gap in r²SCAN with a U missed measured ones by 0.5 eV on average, and was about as often too wide as too narrow.", "r²SCAN+U can choose the wrong magnetic order, or give one to a crystal that really has none."], "caution": "Some of these results are doubtful; see the notes after them.", "structure": {"cell": {"a": 5.358, "b": 8.111, "c": 8.244, "alpha": 89.76, "beta": 87.91, "gamma": 80.5}, "sites": [["Ba", "2i", 0.2207, 0.6193, 0.3123], ["Mg", "1a", 0, 0, 0], ["Fe", "2i", 0.2411, 0.698, 0.7901], ["B", "2i", 0.3886, 0.041, 0.7421], ["P", "2i", 0.2786, 0.3108, 0.9415], ["P", "2i", 0.2973, 0.2029, 0.4365], ["O", "2i", 0.0276, 0.2448, 0.978], ["O", "2i", 0.0516, 0.3104, 0.3874], ["O", "2i", 0.2295, 0.4483, 0.8112], ["O", "2i", 0.2345, 0.9396, 0.8175], ["O", "2i", 0.2407, 0.1448, 0.6125], ["O", "2i", 0.3642, 0.044, 0.3287], ["O", "2i", 0.3939, 0.3671, 0.0909], ["O", "2i", 0.4727, 0.1648, 0.8579], ["O", "2i", 0.4872, 0.6947, 0.5679]], "relaxed_in": "r²SCAN+U (U = 2.5 eV on Fe)", "starting_structure": "a calculated one from the Alexandria database"}, "values": {"sites": {"Ba": {"Vzz_1e21_V_per_m2": -6.96, "asymmetry": 0.86, "isotope": "137Ba", "quadrupole_coupling_size_MHz": 39.7, "highest_NQR_line_MHz": 22.2}, "Mg": {"Vzz_1e21_V_per_m2": 5.74, "asymmetry": 0.6, "isotope": "25Mg", "quadrupole_coupling_size_MHz": 27.6, "highest_NQR_line_MHz": 7.8}, "Fe": {"Vzz_1e21_V_per_m2": 12.5, "asymmetry": 0.26}, "B": {"Vzz_1e21_V_per_m2": -1.18, "asymmetry": 0.22, "Vzz_axis": "towards a neighbouring O", "isotope": "11B", "quadrupole_coupling_size_MHz": 1.16, "highest_NQR_line_MHz": 0.583}, "P1": {"Vzz_1e21_V_per_m2": 3.13, "asymmetry": 0.85}, "P2": {"Vzz_1e21_V_per_m2": -2.28, "asymmetry": 1.0}, "O1": {"Vzz_1e21_V_per_m2": 8.42, "asymmetry": 0.08, "isotope": "17O", "quadrupole_coupling_size_MHz": 5.21, "highest_NQR_line_MHz": 1.56}, "O2": {"Vzz_1e21_V_per_m2": 8.54, "asymmetry": 0.34, "isotope": "17O", "quadrupole_coupling_size_MHz": 5.29, "highest_NQR_line_MHz": 1.55}, "O3": {"Vzz_1e21_V_per_m2": 8.99, "asymmetry": 0.03, "isotope": "17O", "quadrupole_coupling_size_MHz": 5.56, "highest_NQR_line_MHz": 1.67}, "O4": {"Vzz_1e21_V_per_m2": 7.48, "asymmetry": 0.6, "isotope": "17O", "quadrupole_coupling_size_MHz": 4.63, "highest_NQR_line_MHz": 1.31}, "O5": {"Vzz_1e21_V_per_m2": 11.7, "asymmetry": 0.44, "isotope": "17O", "quadrupole_coupling_size_MHz": 7.22, "highest_NQR_line_MHz": 2.09}, "O6": {"Vzz_1e21_V_per_m2": 11.7, "asymmetry": 0.41, "isotope": "17O", "quadrupole_coupling_size_MHz": 7.26, "highest_NQR_line_MHz": 2.11}, "O7": {"Vzz_1e21_V_per_m2": 8.61, "asymmetry": 0.39, "isotope": "17O", "quadrupole_coupling_size_MHz": 5.33, "highest_NQR_line_MHz": 1.56}, "O8": {"Vzz_1e21_V_per_m2": 10.6, "asymmetry": 0.68, "isotope": "17O", "quadrupole_coupling_size_MHz": 6.53, "highest_NQR_line_MHz": 1.82}, "O9": {"Vzz_1e21_V_per_m2": 8.21, "asymmetry": 0.19, "isotope": "17O", "quadrupole_coupling_size_MHz": 5.08, "highest_NQR_line_MHz": 1.51}}}, "ground_state": {"method": "r²SCAN+U", "program": "dft", "energy_above_hull_meV_per_atom": 22, "magnetic_order": "antiferromagnetic"}, "notes_on_the_results": {"notes": ["By Löwdin's projections, B's p orbital along the axis of Vzz holds 0.61 electrons, and the two across it 0.57 each on average. These counts move charge from anions to cations, so they compare only between sites with like neighbours, and to about 0.03 electron. In our tests an imbalance of under 0.2 electron followed the gradient poorly.", "Where the asymmetry is near 1, Vzz's sign and axis say little.", "The remaining notes are on the crystal's structure and ground state.", "Another structure of this formula, one from the Materials Project in space group P1, lies 12 meV per atom below the crystal.", "The electrons with a U may settle in several states, and this is the lowest that a search found in this cell."]}, "run_times": {"this_property": ["r²SCAN+U single point with electric field gradients (29 atoms, 112 k-points, spin-polarised): 87 s on 16 vCPUs (AMD EPYC).", "r²SCAN+U single point (29 atoms, 112 k-points, spin-polarised): 2.8 min on 16 vCPUs (AMD EPYC).", "Together these used 67 vCPU-minutes."]}}